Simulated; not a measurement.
{"formula": "Ca4BiNSe", "space_group": "Cmcm", "property": "effective masses", "method": {"name": "r²SCAN+rVV10 without spin–orbit coupling or phonons, as the bare bands' conductivity masses, averaged over each edge's carriers at 300 K", "program": "The DFT code and BoltzTraP2 26.3.1", "known_error": "Without spin–orbit coupling, masses in compounds of Tl, Pb, Bi, Po or At can be far off, and in our tests on two lead chalcogenides were about four times the measured ones or more."}, "notes": ["A carrier's mass is the harmonic mean over directions.", "The distance to the next band is the least at one k-point, among the states within 0.1 eV of the edge.", "Spin–orbit coupling on its heavy atoms can change the masses markedly.", "Coordinates of k are in the reciprocal axes of the conventional cell.", "The remaining notes are on the crystal's structure and ground state.", "Without spin–orbit coupling, the gap in r²SCAN+rVV10 of a compound of Pb, Bi or Po can be far wider than the real one, as it is in PbTe and Bi₂Te₃.", "With spin–orbit coupling a gap in r²SCAN+rVV10 is usually too narrow, so it needn't be nearer the real one than the gap without."], "values": {"electron_mass_mₑ": 0.38, "electron_masses_by_direction_mₑ": {"along c": 0.27, "along a": 0.3, "along b": 1.1}, "electron_density_of_states_mass_mₑ": 0.42, "effective_density_of_conduction_states_at_300_K_per_cm3": 6.9e+18, "conduction_bottom_at": "zone-boundary point k = (0, 1, 0)", "distance_to_the_next_conduction_band_eV": 0.52, "hole_mass_mₑ": 0.43, "hole_masses_by_direction_mₑ": {"along c": 0.29, "along b": 0.48, "along a": 0.7}, "hole_density_of_states_mass_mₑ": 0.49, "effective_density_of_valence_states_at_300_K_per_cm3": 8.5e+18, "valence_top_at": "Γ", "distance_to_the_next_valence_band_eV": 0.0}, "structure": {"cell": {"a": 6.67, "b": 15.609, "c": 6.694}, "sites": [["Ca", "4c", 0, 0.0895, 0.25], ["Ca", "4c", 0, 0.4051, 0.25], ["Ca", "8d", 0.25, 0.25, 0], ["Bi", "4c", 0, 0.6046, 0.25], ["N", "4c", 0, 0.247, 0.25], ["Se", "4c", 0, 0.8877, 0.25]], "relaxed_in": "r²SCAN+rVV10", "starting_structure": "a calculated one from the Alexandria database"}, "ground_state": {"method": "r²SCAN+rVV10", "program": "dft", "energy_above_hull_meV_per_atom": 92, "magnetic_order": "none"}, "run_times": {"this_property": ["r²SCAN+rVV10 single point with band energies, 6 runs (14 atoms, 36 k-points): from 9 s (bands at 36 k-points) to 21 s (bands at 320 k-points) on 16 vCPUs (AMD EPYC), summing to 91 s.", "BoltzTraP2, band interpolation and Boltzmann transport (14 atoms, 5 bands, 547 irreducible k-points): 10 s on 4 vCPUs (AMD EPYC).", "Together these used 25 vCPU-minutes."]}}